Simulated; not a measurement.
{"series": "Selective deposition: a molecule's loss from a layer of each inhibitor on amorphous Al₂O₃ with 7.2 OH per nm², by H₂O [water]", "what_changes": "the inhibitor", "about": "These values are gathered from the members' own records, and the series may have further members that aren't given here. A pair of members is compared in the methods that have both. The methods disagree on it if two put it in opposite orders, each by more than any stated margin, and it's otherwise too close to tell if one is within that margin. Signs are counted likewise. A percentage is null where the mean size is within the margin. Agreement between methods doesn't show that they're right.", "quantities": [{"quantity": "the energy of the fastest reaction's top, from the reactants, in eV", "methods_and_checks": ["Each member is the first loss from one small, full layer, of a molecule from its better-held half (or of the nearest pairs, for a disulfide). A molecule's going back as it came is left out of the losses by heat. Which sorts were searched depends on what lies near those molecules, such as a proton of the face's, so a difference between members may be their packings' doing. A lower path, or another reaction altogether, may exist. Plane-wave PAW DFT on slabs in the DFT code. Learned potentials proposed the structures, r²SCAN+rVV10 converged them, and any other method is a single point on those. Energies have no zero-point terms. The fastest of the searched reactions is taken for each member, by transition-state theory at 250 °C and 10 Pa, so its sort can change along the series. No rate can exceed the gas's collisions with a site. A star marks what is bound to the surface, and an amorphous face is one small patch, whose sites may not be typical. A product can fall back until its by-product leaves, or until a further step uses it up, which is assumed to take a second. An H atom that splits off an arriving molecule on a metal is assumed not to return. This method's transition states missed our check against measurements: r²SCAN+rVV10 put 18 of 19, mostly of small molecules on silicon and metals, lower against the gas than experiments do, and was off by 0.38 eV on average (76% of their mean size, or 3.7 decades in a rate at 250 °C), and rev-vdW-DF2 by 0.30 eV (59%). A second check judged r²SCAN+rVV10's mean errors by pass marks that we fixed beforehand. Its measurements are mostly of small molecules, and its desorptions mostly of weakly bound ones, near 200 K. The 55 free-energy barriers to desorption from metals were 22% off, mostly too high, which passes, but is no better than guessing one value for all (rev-vdW-DF2 was 30% off, mostly too low, and misses). Without Au and Ag r²SCAN+rVV10's error is 32%, which would miss. The 31 on bare oxides and graphite were 18% off, which passes (rev-vdW-DF2 was 29% off, and misses). The 20 prefactors of desorption were 1.5 decades off, mostly too high, which only just passes, but is no better than guessing one value for all. The 16 free-energy barriers to a first reaction on metals were 26% off, mostly too low, which misses (rev-vdW-DF2 was 26% off, mostly too low, and misses). The 14 free-energy barriers to a layer's decomposition on metals were 51% off, mostly too high, which misses, and is no better than guessing one value for all (rev-vdW-DF2 was 50% off, and misses). The worst was four times too high, in a perfect layer that left its fragments no free site, and 3 more layers gave no value. The 10 chances that a precursor reacts at a collision were 4.2 decades off, too high in 8, which misses, and is no better than guessing one value for all (rev-vdW-DF2 was 4.0 decades off, too high in 8, and misses). About half of those references are our estimates from the dose that saturates a face, whereas the calculation is for its best site. The 12 chances that H₂ or CH₄ reacts at a collision with a metal were 1.6 decades off, too high in 12, which passes (rev-vdW-DF2 was 1.0 decades off, too high in 10, and passes). The 43 full layers' densities were 27% off, which misses. On metals the outcome was right for 42 of 43 molecules that react on heating, and 18 of 27 that leave whole, which misses. Another 5 of its slowest cases hadn't ended. No rate was checked for a precursor of Mo, Ru or Hf, on a native oxide, or for any precursor on a layer. These are calculated steps on ideal slabs, and no forecast of whether or where a film grows, even where the methods agree. A rule that we built on such steps called 22 of 50 published cases of selective deposition rightly (44%), where always saying “no selectivity” gets 25."], "members": [{"member": "BuPO₃H₂ [butylphosphonic acid]", "note": "C₄H₁₀O₃P* + H₂O → BuPO₃H₂ + OH*. In r²SCAN+rVV10 its products lie 0.94 eV above that top, which can matter more to its rate. The layer is crowded, in that its weakest molecule gains 0.4 eV less than a lone one in r²SCAN+rVV10. Any one molecule's loss can relieve that, so a fast loss may only thin the layer.", "r²SCAN+rVV10": 0.54, "rev-vdW-DF2": 0.54, "optB88-vdW": 0.54, "HSE06-D3(BJ)": 0.69, "ωB97M-V": 0.71}, {"member": "EtOH [ethanol]", "note": "C₂H₅O* + H₂O → EtOH + OH*. In r²SCAN+rVV10 its products lie 0.22 eV above that top, which can matter more to its rate. The layer is crowded, in that its weakest molecule gains 0.3 eV less than a lone one in r²SCAN+rVV10. Any one molecule's loss can relieve that, so a fast loss may only thin the layer.", "r²SCAN+rVV10": -0.05, "rev-vdW-DF2": 0.06, "optB88-vdW": 0.03, "HSE06-D3(BJ)": 0.11, "ωB97M-V": 0.07}, {"member": "Hacac [acetylacetone (enol)]", "note": "C₅H₇O₂* + H₂O → Hacac + OH*. The layer is crowded, in that its weakest molecule gains 0.7 eV less than a lone one in r²SCAN+rVV10. Any one molecule's loss can relieve that, so a fast loss may only thin the layer. ", "r²SCAN+rVV10": 0.47, "rev-vdW-DF2": 0.53, "optB88-vdW": 0.45, "HSE06-D3(BJ)": 0.56, "ωB97M-V": 0.46}, {"member": "SiMe₂(NMe₂)₂ [bis(dimethylamino)dimethylsilane]", "note": "C₄H₁₂NOSi* + H₂O → C₄H₁₃NOSi + OH*. In r²SCAN+rVV10 its products lie 0.69 eV above that top, which can matter more to its rate. The layer is crowded, in that its weakest molecule gains 0.3 eV less than a lone one in r²SCAN+rVV10. Any one molecule's loss can relieve that, so a fast loss may only thin the layer. ", "r²SCAN+rVV10": 0.3, "rev-vdW-DF2": 0.44, "optB88-vdW": 0.41, "HSE06-D3(BJ)": 0.47, "ωB97M-V": 0.41}, {"member": "SiMe₃(NMe₂) [(dimethylamino)trimethylsilane]", "note": "C₃H₉OSi* + H₂O → C₃H₁₀OSi + OH*. A stretch of its way has no located saddle, and a higher one may lie there. In r²SCAN+rVV10 its products lie 0.26 eV above that top, which can matter more to its rate. ", "r²SCAN+rVV10": 0.39, "rev-vdW-DF2": 0.47, "optB88-vdW": 0.47, "HSE06-D3(BJ)": 0.58, "ωB97M-V": 0.52}, {"member": "aniline", "note": "C₆H₆N* + H₂O → aniline + OH*. A stretch of its way has no located saddle, and a higher one may lie there. The layer is crowded, in that its weakest molecule gains 0.3 eV less than a lone one in r²SCAN+rVV10. Any one molecule's loss can relieve that, so a fast loss may only thin the layer. ", "r²SCAN+rVV10": 0.33, "rev-vdW-DF2": 0.37, "optB88-vdW": 0.35, "HSE06-D3(BJ)": 0.49, "ωB97M-V": 0.48}]}, {"quantity": "the fastest reaction's barrier from the bound molecule, in eV", "methods_and_checks": ["Each member is the first loss from one small, full layer, of a molecule from its better-held half (or of the nearest pairs, for a disulfide). A molecule's going back as it came is left out of the losses by heat. Which sorts were searched depends on what lies near those molecules, such as a proton of the face's, so a difference between members may be their packings' doing. A lower path, or another reaction altogether, may exist. Plane-wave PAW DFT on slabs in the DFT code. Learned potentials proposed the structures, r²SCAN+rVV10 converged them, and any other method is a single point on those. Energies have no zero-point terms. The fastest of the searched reactions is taken for each member, by transition-state theory at 250 °C and 10 Pa, so its sort can change along the series. No rate can exceed the gas's collisions with a site. A star marks what is bound to the surface, and an amorphous face is one small patch, whose sites may not be typical. A product can fall back until its by-product leaves, or until a further step uses it up, which is assumed to take a second. An H atom that splits off an arriving molecule on a metal is assumed not to return. This method's transition states missed our check against measurements: r²SCAN+rVV10 put 18 of 19, mostly of small molecules on silicon and metals, lower against the gas than experiments do, and was off by 0.38 eV on average (76% of their mean size, or 3.7 decades in a rate at 250 °C), and rev-vdW-DF2 by 0.30 eV (59%). A second check judged r²SCAN+rVV10's mean errors by pass marks that we fixed beforehand. Its measurements are mostly of small molecules, and its desorptions mostly of weakly bound ones, near 200 K. The 55 free-energy barriers to desorption from metals were 22% off, mostly too high, which passes, but is no better than guessing one value for all (rev-vdW-DF2 was 30% off, mostly too low, and misses). Without Au and Ag r²SCAN+rVV10's error is 32%, which would miss. The 31 on bare oxides and graphite were 18% off, which passes (rev-vdW-DF2 was 29% off, and misses). The 20 prefactors of desorption were 1.5 decades off, mostly too high, which only just passes, but is no better than guessing one value for all. The 16 free-energy barriers to a first reaction on metals were 26% off, mostly too low, which misses (rev-vdW-DF2 was 26% off, mostly too low, and misses). The 14 free-energy barriers to a layer's decomposition on metals were 51% off, mostly too high, which misses, and is no better than guessing one value for all (rev-vdW-DF2 was 50% off, and misses). The worst was four times too high, in a perfect layer that left its fragments no free site, and 3 more layers gave no value. The 10 chances that a precursor reacts at a collision were 4.2 decades off, too high in 8, which misses, and is no better than guessing one value for all (rev-vdW-DF2 was 4.0 decades off, too high in 8, and misses). About half of those references are our estimates from the dose that saturates a face, whereas the calculation is for its best site. The 12 chances that H₂ or CH₄ reacts at a collision with a metal were 1.6 decades off, too high in 12, which passes (rev-vdW-DF2 was 1.0 decades off, too high in 10, and passes). The 43 full layers' densities were 27% off, which misses. On metals the outcome was right for 42 of 43 molecules that react on heating, and 18 of 27 that leave whole, which misses. Another 5 of its slowest cases hadn't ended. No rate was checked for a precursor of Mo, Ru or Hf, on a native oxide, or for any precursor on a layer. These are calculated steps on ideal slabs, and no forecast of whether or where a film grows, even where the methods agree. A rule that we built on such steps called 22 of 50 published cases of selective deposition rightly (44%), where always saying “no selectivity” gets 25."], "members": [{"member": "BuPO₃H₂ [butylphosphonic acid]", "note": "C₄H₁₀O₃P* + H₂O → BuPO₃H₂ + OH*. In r²SCAN+rVV10 its products lie 0.94 eV above that top, which can matter more to its rate. The layer is crowded, in that its weakest molecule gains 0.4 eV less than a lone one in r²SCAN+rVV10. Any one molecule's loss can relieve that, so a fast loss may only thin the layer.", "r²SCAN+rVV10": 0.98, "rev-vdW-DF2": 0.84, "optB88-vdW": 0.91, "HSE06-D3(BJ)": 1.03, "ωB97M-V": 1.14}, {"member": "EtOH [ethanol]", "note": "C₂H₅O* + H₂O → EtOH + OH*. In r²SCAN+rVV10 its products lie 0.22 eV above that top, which can matter more to its rate. The layer is crowded, in that its weakest molecule gains 0.3 eV less than a lone one in r²SCAN+rVV10. Any one molecule's loss can relieve that, so a fast loss may only thin the layer.", "r²SCAN+rVV10": 0.81, "rev-vdW-DF2": 0.82, "optB88-vdW": 0.86, "HSE06-D3(BJ)": 0.84, "ωB97M-V": 0.91}, {"member": "Hacac [acetylacetone (enol)]", "note": "C₅H₇O₂* + H₂O → Hacac + OH*. The layer is crowded, in that its weakest molecule gains 0.7 eV less than a lone one in r²SCAN+rVV10. Any one molecule's loss can relieve that, so a fast loss may only thin the layer. ", "r²SCAN+rVV10": 1.35, "rev-vdW-DF2": 1.33, "optB88-vdW": 1.33, "HSE06-D3(BJ)": 1.35, "ωB97M-V": 1.28}, {"member": "SiMe₂(NMe₂)₂ [bis(dimethylamino)dimethylsilane]", "note": "C₄H₁₂NOSi* + H₂O → C₄H₁₃NOSi + OH*. In r²SCAN+rVV10 its products lie 0.69 eV above that top, which can matter more to its rate. The layer is crowded, in that its weakest molecule gains 0.3 eV less than a lone one in r²SCAN+rVV10. Any one molecule's loss can relieve that, so a fast loss may only thin the layer. ", "r²SCAN+rVV10": 1.18, "rev-vdW-DF2": 1.14, "optB88-vdW": 1.18, "HSE06-D3(BJ)": 1.2, "ωB97M-V": 1.27}, {"member": "SiMe₃(NMe₂) [(dimethylamino)trimethylsilane]", "note": "C₃H₉OSi* + H₂O → C₃H₁₀OSi + OH*. A stretch of its way has no located saddle, and a higher one may lie there. In r²SCAN+rVV10 its products lie 0.26 eV above that top, which can matter more to its rate. ", "r²SCAN+rVV10": 1.3, "rev-vdW-DF2": 1.21, "optB88-vdW": 1.28, "HSE06-D3(BJ)": 1.33, "ωB97M-V": 1.41}, {"member": "aniline", "note": "C₆H₆N* + H₂O → aniline + OH*. A stretch of its way has no located saddle, and a higher one may lie there. The layer is crowded, in that its weakest molecule gains 0.3 eV less than a lone one in r²SCAN+rVV10. Any one molecule's loss can relieve that, so a fast loss may only thin the layer. ", "r²SCAN+rVV10": 1.34, "rev-vdW-DF2": 1.23, "optB88-vdW": 1.26, "HSE06-D3(BJ)": 1.34, "ωB97M-V": 1.38}]}, {"quantity": "the fastest reaction's effective free-energy barrier G at 250 °C and 10 Pa, in eV, such that its rate for a site is (kT/h) exp(−G/kT)", "methods_and_checks": ["Each member is the first loss from one small, full layer, of a molecule from its better-held half (or of the nearest pairs, for a disulfide). A molecule's going back as it came is left out of the losses by heat. Which sorts were searched depends on what lies near those molecules, such as a proton of the face's, so a difference between members may be their packings' doing. A lower path, or another reaction altogether, may exist. Plane-wave PAW DFT on slabs in the DFT code. Learned potentials proposed the structures, r²SCAN+rVV10 converged them, and any other method is a single point on those. Energies have no zero-point terms. The fastest of the searched reactions is taken for each member, by transition-state theory at 250 °C and 10 Pa, so its sort can change along the series. No rate can exceed the gas's collisions with a site. A star marks what is bound to the surface, and an amorphous face is one small patch, whose sites may not be typical. A product can fall back until its by-product leaves, or until a further step uses it up, which is assumed to take a second. An H atom that splits off an arriving molecule on a metal is assumed not to return. This method's transition states missed our check against measurements: r²SCAN+rVV10 put 18 of 19, mostly of small molecules on silicon and metals, lower against the gas than experiments do, and was off by 0.38 eV on average (76% of their mean size, or 3.7 decades in a rate at 250 °C), and rev-vdW-DF2 by 0.30 eV (59%). A second check judged r²SCAN+rVV10's mean errors by pass marks that we fixed beforehand. Its measurements are mostly of small molecules, and its desorptions mostly of weakly bound ones, near 200 K. The 55 free-energy barriers to desorption from metals were 22% off, mostly too high, which passes, but is no better than guessing one value for all (rev-vdW-DF2 was 30% off, mostly too low, and misses). Without Au and Ag r²SCAN+rVV10's error is 32%, which would miss. The 31 on bare oxides and graphite were 18% off, which passes (rev-vdW-DF2 was 29% off, and misses). The 20 prefactors of desorption were 1.5 decades off, mostly too high, which only just passes, but is no better than guessing one value for all. The 16 free-energy barriers to a first reaction on metals were 26% off, mostly too low, which misses (rev-vdW-DF2 was 26% off, mostly too low, and misses). The 14 free-energy barriers to a layer's decomposition on metals were 51% off, mostly too high, which misses, and is no better than guessing one value for all (rev-vdW-DF2 was 50% off, and misses). The worst was four times too high, in a perfect layer that left its fragments no free site, and 3 more layers gave no value. The 10 chances that a precursor reacts at a collision were 4.2 decades off, too high in 8, which misses, and is no better than guessing one value for all (rev-vdW-DF2 was 4.0 decades off, too high in 8, and misses). About half of those references are our estimates from the dose that saturates a face, whereas the calculation is for its best site. The 12 chances that H₂ or CH₄ reacts at a collision with a metal were 1.6 decades off, too high in 12, which passes (rev-vdW-DF2 was 1.0 decades off, too high in 10, and passes). The 43 full layers' densities were 27% off, which misses. On metals the outcome was right for 42 of 43 molecules that react on heating, and 18 of 27 that leave whole, which misses. Another 5 of its slowest cases hadn't ended. No rate was checked for a precursor of Mo, Ru or Hf, on a native oxide, or for any precursor on a layer. These are calculated steps on ideal slabs, and no forecast of whether or where a film grows, even where the methods agree. A rule that we built on such steps called 22 of 50 published cases of selective deposition rightly (44%), where always saying “no selectivity” gets 25."], "members": [{"member": "BuPO₃H₂ [butylphosphonic acid]", "note": "C₄H₁₀O₃P* + H₂O → BuPO₃H₂ + OH*. In r²SCAN+rVV10 its products lie 0.94 eV above that top, which can matter more to its rate. In r²SCAN+rVV10 that rate is 10^-6.0 s⁻¹. The layer is crowded, in that its weakest molecule gains 0.4 eV less than a lone one in r²SCAN+rVV10. Any one molecule's loss can relieve that, so a fast loss may only thin the layer.", "r²SCAN+rVV10": 1.97, "rev-vdW-DF2": 1.92, "optB88-vdW": 2.01, "HSE06-D3(BJ)": 2.08, "ωB97M-V": 2.12}, {"member": "EtOH [ethanol]", "note": "C₂H₅O* + H₂O → EtOH + OH*. In r²SCAN+rVV10 its products lie 0.22 eV above that top, which can matter more to its rate. In r²SCAN+rVV10 that rate is 10^1.2 s⁻¹. The layer is crowded, in that its weakest molecule gains 0.3 eV less than a lone one in r²SCAN+rVV10. Any one molecule's loss can relieve that, so a fast loss may only thin the layer.", "r²SCAN+rVV10": 1.23, "rev-vdW-DF2": 1.34, "optB88-vdW": 1.31, "HSE06-D3(BJ)": 1.39, "ωB97M-V": 1.35}, {"member": "Hacac [acetylacetone (enol)]", "note": "C₅H₇O₂* + H₂O → Hacac + OH*. In r²SCAN+rVV10 that rate is 10^-3.5 s⁻¹. The layer is crowded, in that its weakest molecule gains 0.7 eV less than a lone one in r²SCAN+rVV10. Any one molecule's loss can relieve that, so a fast loss may only thin the layer. ", "r²SCAN+rVV10": 1.71, "rev-vdW-DF2": 1.78, "optB88-vdW": 1.69, "HSE06-D3(BJ)": 1.81, "ωB97M-V": 1.71}, {"member": "SiMe₂(NMe₂)₂ [bis(dimethylamino)dimethylsilane]", "note": "C₄H₁₂NOSi* + H₂O → C₄H₁₃NOSi + OH*. In r²SCAN+rVV10 its products lie 0.69 eV above that top, which can matter more to its rate. In r²SCAN+rVV10 that rate is 10^-2.5 s⁻¹. The layer is crowded, in that its weakest molecule gains 0.3 eV less than a lone one in r²SCAN+rVV10. Any one molecule's loss can relieve that, so a fast loss may only thin the layer. ", "r²SCAN+rVV10": 1.62, "rev-vdW-DF2": 1.76, "optB88-vdW": 1.75, "HSE06-D3(BJ)": 1.78, "ωB97M-V": 1.72}, {"member": "SiMe₃(NMe₂) [(dimethylamino)trimethylsilane]", "note": "C₃H₉OSi* + H₂O → C₃H₁₀OSi + OH*. A stretch of its way has no located saddle, and a higher one may lie there. In r²SCAN+rVV10 its products lie 0.26 eV above that top, which can matter more to its rate. In r²SCAN+rVV10 that rate is 10^-3.3 s⁻¹. ", "r²SCAN+rVV10": 1.7, "rev-vdW-DF2": 1.78, "optB88-vdW": 1.78, "HSE06-D3(BJ)": 1.88, "ωB97M-V": 1.83}, {"member": "aniline", "note": "C₆H₆N* + H₂O → aniline + OH*. A stretch of its way has no located saddle, and a higher one may lie there. In r²SCAN+rVV10 that rate is 10^-2.3 s⁻¹. The layer is crowded, in that its weakest molecule gains 0.3 eV less than a lone one in r²SCAN+rVV10. Any one molecule's loss can relieve that, so a fast loss may only thin the layer. ", "r²SCAN+rVV10": 1.6, "rev-vdW-DF2": 1.63, "optB88-vdW": 1.62, "HSE06-D3(BJ)": 1.75, "ωB97M-V": 1.75}]}]}